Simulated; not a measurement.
{"formula": "Nb2Au3", "space_group": "I4/mmm", "property": "plasma frequency and Fermi velocity", "method": {"name": "r²SCAN", "program": "The DFT code and BoltzTraP2 26.3.1", "known_error": "In our tests on 28 metals, its plasma frequencies missed the measured ones by 13% in the median and were mostly too high, most of all in the magnets Fe and FeSn, at 1.7 and 2.6 times the measured."}, "notes": ["BoltzTraP2 interpolated the bands from 3927 irreducible k-points. The sums over the Fermi surface are at 300 K, without spin–orbit coupling. The plasma frequency is Drude's, unscreened. All electrons are taken to have one mean free path λ, which isn't calculated. Correlations that make electrons heavier are left out."], "values": {"plasma_frequency_eV": 6.27, "rms_fermi_velocity_1e5_m_per_s": 6.32, "resistivity_times_mean_free_path_1e-16_ohm_m2": 8.43, "lowest_plasma_frequency_eV": 4.5, "highest_plasma_frequency_eV": 6.98, "resistivity_times_mean_free_path_along_best_axis_1e-16_ohm_m2": 6.77, "resistivity_times_mean_free_path_along_worst_axis_1e-16_ohm_m2": 16.5}, "structure": {"cell": {"a": 2.909, "c": 20.624}, "sites": [["Nb", "4e", 0, 0, 0.3998], ["Au", "2a", 0, 0, 0], ["Au", "4e", 0, 0, 0.1974]], "relaxed_in": "r²SCAN", "starting_structure": "a calculated one from the Alexandria database"}, "ground_state": {"method": "r²SCAN", "program": "dft", "energy_above_hull_meV_per_atom": 35, "magnetic_order": "none"}, "notes_on_the_results": {"notes": ["The plasma frequency is 6.98 eV in the ab plane and 4.50 along c, with a root mean square of 6.27.", "The resistivity times λ is 6.77 × 10⁻¹⁶ Ω m² in the ab plane and 16.5 along c, with a harmonic mean of 8.43."]}, "run_times": {"this_property": ["r²SCAN single point with band energies, 6 runs (5 atoms, 484 k-points): from 8 s (bands at 106 k-points) to 17 s (bands at 320 k-points) on 4 vCPUs (AMD EPYC), summing to 68 s.", "r²SCAN single point with band energies, 5 runs (5 atoms, 484 k-points): from 12 s (bands at 572 k-points) to 15 s (bands at 1,309 k-points) on 16 vCPUs (AMD EPYC), summing to 67 s.", "BoltzTraP2, band interpolation and Boltzmann transport, 4 runs (5 atoms, 6 bands): from 19 s (218 irreducible k-points) to 23 s (106 irreducible k-points) on 4 vCPUs (AMD EPYC), summing to 83 s.", "BoltzTraP2, band interpolation and Boltzmann transport (5 atoms, 6 bands, 3,927 irreducible k-points): 92 s on 32 vCPUs (AMD EPYC).", "Together these used 77 vCPU-minutes."]}}